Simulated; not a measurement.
{"formula": "ZnInAlSe4", "space_group": "I-4", "property": "large polarons", "method": {"name": "r²SCAN+rVV10, by Fröhlich's model and Feynman's solution of it, from the band masses, the Born charges and the vibrations at Γ, with the response to a field in r²SCAN", "program": "dft", "known_error": "In our tests on six simple semiconductors and halides, the electrons' coupling lay within 20% of the value that follows from measurements in five (listed by Devreese, arXiv:cond-mat/0004497) and was half of it in CuCl (whose measured phonon we took from memory), and holes, edges of d or f bands and compounds of Pb, Bi or Po weren't tested."}, "notes": ["Spin–orbit coupling is left out. Where an edge is made of the levels of In or Se, other than s levels, it can change that carrier's mass severalfold, and the other values change with the mass.", "Masses are in electron masses, at the polar phonons' energy from each band edge, and α is the Fröhlich coupling. The model leaves out short-range forces, which can trap a carrier whatever its α.", "The remaining notes are on the crystal's structure and ground state.", "The gap in r²SCAN+rVV10 is typically 20 to 30% too narrow, by our tests."], "structure": {"cell": {"a": 5.557, "c": 11.404}, "sites": [["Zn", "2a", 0, 0, 0], ["In", "2c", 0, 0.5, 0.25], ["Al", "2b", 0, 0, 0.5], ["Se", "8g", 0.2195, 0.2703, 0.6249]], "relaxed_in": "r²SCAN+rVV10", "starting_structure": "a calculated one from the Open Quantum Materials Database"}, "values": {"electron_frohlich_coupling": 0.469, "electron_polaron_binding_meV": 14, "electron_polaron_mass_m_e": 0.2, "hole_frohlich_coupling": 0.985, "hole_polaron_binding_meV": 30, "hole_polaron_mass_m_e": 0.88, "mean_longitudinal_polar_phonon_meV": 30}, "ground_state": {"method": "r²SCAN+rVV10", "program": "dft", "energy_above_hull_meV_per_atom": 2, "magnetic_order": "none"}, "notes_on_the_results": {"notes": ["ε∞ is 6.34 and ε₀ is 9.30, and 1/ε∞ − 1/ε₀, as a mean over directions, is 0.0502. The longitudinal polar modes that screen most lie between 14 and 47 meV. One mean stands for them only roughly.", "Electrons, at Γ: the conductivity mass is 0.19, and α uses ⟨√m⟩² = 0.18. Summed over the polar modes, α is 0.47, and with a mean phonon of 30 meV the length √(ħ/2mω) is 26.4 Å. The polaron is bound by 14.1 meV, and its mass is 0.20.", "Holes, at Γ: the conductivity mass is 0.68, and α uses ⟨√m⟩² = 0.81, over 2 bands. Summed over the polar modes, α is 0.98, and with a mean phonon of 30 meV the length √(ħ/2mω) is 12.5 Å. The polaron is bound by 29.9 meV, and its mass is 0.88. With the band's anisotropy, the coupling adds to the polaron's mass, to first order, as α = 1.42 would in a round band. By direction and band, the masses run from about 0.15 to 10 or more, so one mass stands for them only roughly. The band is no ellipsoid, and by a rough estimate its warping could change the polaron's mass by a tenth to a fifth.", "Each band within 0.12 eV of an edge is calculated out to 0.4 Å⁻¹ from it, and interpolated smoothly between the calculated directions. The conductivity mass is from the carriers' mean squared speed in those bands, by Boltzmann's weights. Their kT is set to two fifths of the phonons' energy, so that a parabolic band's current would be carried at that energy.", "For the coupling and the range of masses, a band is taken as a parabola in each direction, which understates α and the polaron's mass where it flattens further out. Where it doesn't reach the phonons' energy, the parabola is fitted where it comes nearest to that, and is rough. In the coupling, a split-off band counts by its Boltzmann factor at 300 K, or is left out if it's over 0.04 eV away and flat in some direction. A polaron's mass is the conductivity mass times the factor that Feynman's whole solution gives for the ellipsoid that best fits its band."]}, "run_times": {"this_property": ["r²SCAN+rVV10 finite-difference Γ-point phonons with their ground state (7 atoms, 75 k-points): 34 s on 16 vCPUs (AMD EPYC).", "r²SCAN DFPT permittivity and Born charges with their ground state (7 atoms, 75 k-points, further k-points of its own for the field's response): 12 s on 16 vCPUs (AMD EPYC).", "r²SCAN+rVV10 single point with band energies, 2 runs (7 atoms, 4×4×4 k-mesh): 10 s (bands at 4 k-points) and 25 s (bands at 49 k-points) on 4 vCPUs (Intel Xeon).", "r²SCAN+rVV10 single point with band energies (7 atoms, 4×4×4 k-mesh, bands at 169 k-points): 50 s on 4 vCPUs (Intel Xeon).", "Together these used 18 vCPU-minutes."]}}